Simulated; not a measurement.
{"subject": "GaN with Si on 6.25% of the Ga sites (2.7×10²¹ cm⁻³)", "series": ["Dopants on 6.25% of the Ga sites of GaN (2.7×10²¹ cm⁻³)", "Si on Ga in GaN"], "host": {"name": "GaN", "space_group": "P6_3mc", "conventional_vectors_ang": {"a": [1.592, 2.757, 0.0], "b": [1.592, -2.757, 0.0], "c": [0.0, 0.0, -5.184]}, "about": "Its lattice was relaxed beforehand in our DFT code, with r²SCAN.", "conduction_edge_at": "Γ", "valence_edge_at": "Γ"}, "cell": {"about": "One neutral dopant in a periodic cell with the undoped lattice, so the dopants form an ordered array, all of them substitutional, with no pairs, clusters or compensating defects. It doesn't show whether so much can be dissolved, or how much of it would be active in a real sample. In particular, one neutral dopant can't form a negative DX centre by taking another's electron.", "formula": "Ga15N16Si", "nearest_dopants_apart_ang": 6.4, "vectors_ang": [[3.184, -5.515, 0.0], [-3.184, -5.515, 0.0], [0.0, 0.0, -10.369]]}, "structure": {"method": "r²SCAN in VASP 6.6.1 (our patched build), on a k-mesh of 4×4×4, shifted off Γ, with our own optimiser. PBEsol first relaxed 6 starts with no symmetry in a cell of 72 atoms: the dopant on its site, with its neighbours moved out or in, with a bond broken in either of two ways, and shaken. r²SCAN then relaxed the lowest few there, each with the symmetry that it nearly had, and the best once more with no symmetry and a bond stretched. The lowest, and up to three others that might be lower at this concentration, were then relaxed in this cell. A form with less symmetry is taken only if it's lower by about 0.03 eV. In r²SCAN, a dopant whose valence differs from the replaced atom's began with a moment, and unless one is given lost it, or was lower without it. A hybrid's own relaxation, which wasn't run, might trap a carrier that this leaves free.", "site": "Ga site, beside 4 N", "point_group": "3m", "keeps_the_site's_symmetry": true, "dopant's_move_ang": 0.0, "bonds_ang": ["N 1.783", "N 1.790", "N 1.790", "N 1.790"], "the_replaced_atom's_bonds_ang": ["N 1.946", "N 1.946", "N 1.946", "N 1.954"], "atoms_near_the_dopant_ang": ["Si 0.000 0.000 0.000", "N 0.000 0.000 1.783", "N 0.000 1.692 -0.585", "N -1.465 -0.846 -0.585", "N 1.465 -0.846 -0.585", "Ga 0.000 1.821 -2.590", "Ga -1.577 -0.911 -2.590", "Ga 1.577 -0.911 -2.590", "Ga 0.000 1.842 2.577", "Ga -1.595 -0.921 2.577", "Ga 1.595 -0.921 2.577"]}, "lattice_strain": {"method": "r²SCAN in VASP 6.6.1 (our patched build): the doped cell's stress, less the undoped cell's and corrected for the plane waves' cutoff and the forces left on its atoms, over the host's stiffness. This is the strain that would free the cell, to first order, averaged over the dopant's orientations. It includes the free carriers' own effect. The bands below are at the undoped lattice, and the gap's further change is the undoped host's under this strain, in r²SCAN.", "known_error": "Against measured lattices, for 17 dopants in Si, Ge, diamond, GaAs, GaSb and two oxides, the median error in the strain over the dopants' density was 0.25 Å³, or 9%, with every sign right, which passed our check. In those oxides, Nb's in SrTiO₃ was 1% too large, and Sn's in In₂O₃ 37% too small. It has no layered host.", "mean_linear_strain_percent": -0.026, "by_axis_percent": {"across c": -0.087, "along c": 0.095}, "linear_strain_over_the_dopants'_density_ang3": -0.1, "gap's_further_change_eV": -0.001}, "bands": {"method": "Each method is a self-consistent run in VASP 6.6.1 (our patched build) on the structure above, with a Gaussian smearing of 0.08 eV and no spin–orbit coupling. Our own script unfolds its orbitals by projecting them on the host's Bloch states. A doped cell's band edge is where most of the weight of the host's edge state has gone, so the dopant's own states may lie in the gap beyond it. Where the dopant splits degenerate states, an edge or valley is the mean of those that fold onto one k-point of the cell. Changes are from the same cell with no dopant, and an edge's own shift is against the mean potential at the cores of the host's atoms beyond the dopant's neighbours. A share on an atom is that of the weight within all the atoms' spheres. Carriers count as free where over half of their orbital (or 35%, if that gives a whole number of them) lies on the host's few states nearest the edge, or nearly all on its nearest dozen, and the edge itself holds some. Two filled orbitals that share one such state evenly count as one. The plane waves reach 430 eV, with the PAW files Ga_d_GW, N_GW and Si_GW. The undoped host's Fermi surface for that many carriers comes from fine k-meshes of its primitive cell, in the same method, at 0 K, and gives the rigid bands' values. The unfolded band's shift and slope at one pair of k-points then give the values with the dopant, and those with the same carriers in a uniform background in its place. Those points lie away from the array's Bragg planes, on HSE06's surface for the nearest of 0.5, 1, 2 or 3 carriers in the cell. An ordered array also slows an orbital just by mixing in the host's states that it folds nearby, as a random alloy wouldn't. So the slope is divided by that which the same mixture of up to 14 of the nearest would have in the rigid bands. The Fermi level and the edges keep the array's repulsion between those states, except among nearly level ones, whose mean is taken. The optical mass is ne²/ε₀ωp², with ωp unscreened, so a measured plasma edge lies lower by about √ε∞. It has no enhancement by phonons. None of these functionals has the carriers' dynamical screening, which narrows a real doped crystal's gap, and only the hybrid has part of their exchange. The absorption edge is the lowest vertical transition that the carriers don't block, whether or not it's allowed, with no excitons or band tails. The band that holds no carriers is taken to shift as its edge does. The array folds host states near the conduction edge onto each other, and the dopant's self-consistent potential mixes them. The scattering potential is the root-mean-square matrix element between those that first become nearly level, about 1.21 eV from the edge and 0.61 Å⁻¹ apart, times the cell's volume. Where a second band is nearly level at the same wavevector, the mean includes the element with it too, which may be zero by symmetry. In the Born approximation the rate of scattering between them goes as its square. It isn't a mobility, and says nothing of scattering between other states. It's left out where the dopant mixes them strongly with further levels.", "known_error": "The masses missed our check against measured plasma energies: for 10 pairs of host and dopant, HSE06's median error was 32%, and the meta-GGAs' 19 to 34%. In HSE06, Mo in In₂O₃ got no mass, and counts as a miss. P in Ge was within 1%, Sn in In₂O₃ about 10% too light, C in GaAs 45% too heavy, and Nb in SrTiO₃ 65% too light. Two labs' masses for Al in ZnO themselves differ by a factor of 1.8. The rise of the absorption edge, or of the Fermi level over the valence edge, missed our check: for 10 donors in oxides and GaN, HSE06's was always above the measured one, by a median of 0.24 eV, or 82%, and the meta-GGAs' by 0.23 to 0.29 eV. It had the right order in 39 of the 41 pairs of one lab's samples that differ by over 0.05 eV. The gap's narrowing by carriers missed our check: for Si in β-Ga₂O₃ and Zn in GaAs, HSE06 gave only about 12% of that inferred from measurements, and the meta-GGAs about 5%. In our tests on F in ZnO and Al in Si, a cutoff of 620 eV with finer grids moved the meta-GGAs' change of gap, Fermi level and mass by at most 1%. For Al in 54 atoms of Si, a finer k-mesh moved HSE06's by 3%, 1% and under 1%. The array's shape matters. For 147 dopants in two shapes of cell, scaled to one concentration, r²SCAN's change of gap differed by a median of 0.012 eV (28% of it), and for one in ten by over 0.04 eV, or more than its own size. Between two shapes of cell, for 120 donors and acceptors in r²SCAN, the dopant's effect on the Fermi level differed by a median of 0.006 eV (2% of its depth), and for one in ten by over 0.04 eV (9%). Its effect on the mass differed by under 4% of the mass for nine in ten.", "HSE06, a screened hybrid": {"k_mesh": "3×3×3, through Γ", "spin": "It was run without spin.", "outcome": "Each dopant gives 1 free electron to the host's conduction band, or 2.7×10²¹ cm⁻³.", "undoped_gap_eV": 3.199, "gap_change_eV": -0.274, "conduction_edge": {"shift_eV": -0.359, "weight_kept_percent": 97, "on_the_dopant_percent": 3.0}, "valence_edge": {"shift_eV": -0.085, "weight_kept_percent": 85, "on_the_dopant_percent": 0.3}, "free_electrons": {"with_the_dopant": {"fermi_level_above_the_conduction_edge_eV": 1.918, "fermi_level_above_the_valence_edge_eV": 4.843, "absorption_edge's_rise_eV": 1.98, "optical_mass_in_electron_masses": 0.608, "unscreened_plasma_energy_eV": 2.5}, "undoped_in_a_uniform_background": {"gap_change_eV": -0.26, "fermi_level_above_the_conduction_edge_eV": 1.992, "absorption_edge's_rise_eV": 2.067, "optical_mass_in_electron_masses": 0.59, "unscreened_plasma_energy_eV": 2.53}, "undoped_with_rigid_bands": {"fermi_level_above_the_conduction_edge_eV": 1.897, "absorption_edge's_rise_eV": 2.232, "optical_mass_in_electron_masses": 0.613, "optical_mass_by_axis": {"across c": 0.639, "along c": 0.567}, "unscreened_plasma_energy_eV": 2.49, "states_at_the_fermi_level_per_eV_cm3": 3.6e+21}}, "band_at_the_fermi_surface": {"slope_over_the_undoped_band's": 1.01, "with_only_the_seven_nearest_put_down_to_the_array": 1.0, "with_the_array's_own_slowing": 0.98, "weight_kept_percent": 91, "on_the_dopant_percent": 2.8, "mostly_in_its_shell": "s", "on_the_replaced_atom_when_undoped_percent": 2.1}, "scattering_potential_for_electrons_eV_ang3": 42.0, "notes": ["The dopant's effect on the Fermi level's depth is uncertain. Against the uniform background it's -0.07 eV by the sampled k-points, but -0.12 eV by the two cells' own k-meshes, of a depth of 1.92 eV."]}, "r²SCAN, a meta-GGA": {"k_mesh": "6×6×6, shifted off Γ", "spin": "It was run without spin.", "outcome": "Each dopant gives 1 free electron to the host's conduction band, or 2.7×10²¹ cm⁻³.", "undoped_gap_eV": 2.327, "gap_change_eV": -0.085, "conduction_edge": {"shift_eV": -0.162, "weight_kept_percent": 98, "on_the_dopant_percent": 2.8}, "valence_edge": {"shift_eV": -0.077, "weight_kept_percent": 83, "on_the_dopant_percent": 0.3, "split_between": [{"shift_eV": -0.735, "weight_percent": 7}, {"shift_eV": -0.077, "weight_percent": 83}]}, "free_electrons": {"with_the_dopant": {"fermi_level_above_the_conduction_edge_eV": 1.829, "fermi_level_above_the_valence_edge_eV": 4.071, "absorption_edge's_rise_eV": 2.066, "optical_mass_in_electron_masses": 0.656, "unscreened_plasma_energy_eV": 2.4}, "undoped_in_a_uniform_background": {"gap_change_eV": -0.053, "fermi_level_above_the_conduction_edge_eV": 1.897, "absorption_edge's_rise_eV": 2.165, "optical_mass_in_electron_masses": 0.637, "unscreened_plasma_energy_eV": 2.44}, "undoped_with_rigid_bands": {"fermi_level_above_the_conduction_edge_eV": 1.883, "absorption_edge's_rise_eV": 2.205, "optical_mass_in_electron_masses": 0.638, "optical_mass_by_axis": {"across c": 0.663, "along c": 0.593}, "unscreened_plasma_energy_eV": 2.44, "states_at_the_fermi_level_per_eV_cm3": 3.7e+21}, "rigid_bands'_change_with_spin_orbit_coupling": {"fermi_level's_depth_eV": -0.001, "optical_mass_percent": 0}}, "band_at_the_fermi_surface": {"slope_over_the_undoped_band's": 0.97, "with_only_the_seven_nearest_put_down_to_the_array": 0.96, "with_the_array's_own_slowing": 0.95, "weight_kept_percent": 92, "on_the_dopant_percent": 2.6, "mostly_in_its_shell": "s", "on_the_replaced_atom_when_undoped_percent": 2.2}, "scattering_potential_for_electrons_eV_ang3": 33.0, "notes": ["The dopant's effect on the Fermi level's depth is uncertain. Against the uniform background it's -0.07 eV by the sampled k-points, but -0.12 eV by the two cells' own k-meshes, of a depth of 1.83 eV."]}, "TASK, a meta-GGA made for band gaps": {"k_mesh": "6×6×6, shifted off Γ", "spin": "It was run without spin.", "outcome": "Each dopant gives 1 free electron to the host's conduction band, or 2.7×10²¹ cm⁻³.", "undoped_gap_eV": 2.987, "gap_change_eV": -0.127, "conduction_edge": {"shift_eV": -0.207, "weight_kept_percent": 97, "on_the_dopant_percent": 2.6}, "valence_edge": {"shift_eV": -0.079, "weight_kept_percent": 83, "on_the_dopant_percent": 0.2, "split_between": [{"shift_eV": -0.763, "weight_percent": 7}, {"shift_eV": -0.079, "weight_percent": 83}]}, "free_electrons": {"with_the_dopant": {"fermi_level_above_the_conduction_edge_eV": 1.847, "fermi_level_above_the_valence_edge_eV": 4.706, "absorption_edge's_rise_eV": 2.047, "optical_mass_in_electron_masses": 0.62, "unscreened_plasma_energy_eV": 2.47}, "undoped_in_a_uniform_background": {"gap_change_eV": -0.101, "fermi_level_above_the_conduction_edge_eV": 1.92, "absorption_edge's_rise_eV": 2.146, "optical_mass_in_electron_masses": 0.6, "unscreened_plasma_energy_eV": 2.51}, "undoped_with_rigid_bands": {"fermi_level_above_the_conduction_edge_eV": 1.897, "absorption_edge's_rise_eV": 2.225, "optical_mass_in_electron_masses": 0.603, "optical_mass_by_axis": {"across c": 0.629, "along c": 0.556}, "unscreened_plasma_energy_eV": 2.51, "states_at_the_fermi_level_per_eV_cm3": 3.5e+21}}, "band_at_the_fermi_surface": {"slope_over_the_undoped_band's": 0.97, "with_only_the_seven_nearest_put_down_to_the_array": 0.96, "with_the_array's_own_slowing": 0.95, "weight_kept_percent": 92, "on_the_dopant_percent": 2.4, "mostly_in_its_shell": "s", "on_the_replaced_atom_when_undoped_percent": 2.3}, "scattering_potential_for_electrons_eV_ang3": 37.0, "notes": ["The dopant's effect on the Fermi level's depth is uncertain. Against the uniform background it's -0.07 eV by the sampled k-points, but -0.13 eV by the two cells' own k-meshes, of a depth of 1.85 eV."]}, "LAK, a meta-GGA made for gaps and bonding": {"k_mesh": "6×6×6, shifted off Γ", "spin": "It was run without spin.", "outcome": "Each dopant gives 1 free electron to the host's conduction band, or 2.7×10²¹ cm⁻³.", "undoped_gap_eV": 2.704, "gap_change_eV": -0.102, "conduction_edge": {"shift_eV": -0.175, "weight_kept_percent": 97, "on_the_dopant_percent": 2.9}, "valence_edge": {"shift_eV": -0.073, "weight_kept_percent": 83, "on_the_dopant_percent": 0.2, "split_between": [{"shift_eV": -0.727, "weight_percent": 7}, {"shift_eV": -0.073, "weight_percent": 83}]}, "free_electrons": {"with_the_dopant": {"fermi_level_above_the_conduction_edge_eV": 1.799, "fermi_level_above_the_valence_edge_eV": 4.401, "absorption_edge's_rise_eV": 2.014, "optical_mass_in_electron_masses": 0.645, "unscreened_plasma_energy_eV": 2.42}, "undoped_in_a_uniform_background": {"gap_change_eV": -0.051, "fermi_level_above_the_conduction_edge_eV": 1.865, "absorption_edge's_rise_eV": 2.131, "optical_mass_in_electron_masses": 0.624, "unscreened_plasma_energy_eV": 2.46}, "undoped_with_rigid_bands": {"fermi_level_above_the_conduction_edge_eV": 1.853, "absorption_edge's_rise_eV": 2.171, "optical_mass_in_electron_masses": 0.625, "optical_mass_by_axis": {"across c": 0.649, "along c": 0.583}, "unscreened_plasma_energy_eV": 2.46, "states_at_the_fermi_level_per_eV_cm3": 3.6e+21}}, "band_at_the_fermi_surface": {"slope_over_the_undoped_band's": 0.97, "with_only_the_seven_nearest_put_down_to_the_array": 0.96, "with_the_array's_own_slowing": 0.94, "weight_kept_percent": 91, "on_the_dopant_percent": 2.7, "mostly_in_its_shell": "s", "on_the_replaced_atom_when_undoped_percent": 2.3}, "scattering_potential_for_electrons_eV_ang3": 37.0, "notes": ["The dopant's effect on the Fermi level's depth is uncertain. Against the uniform background it's -0.07 eV by the sampled k-points, but -0.12 eV by the two cells' own k-meshes, of a depth of 1.80 eV."]}, "agreement": "The methods agree on the number of free carriers. At the undoped lattice the gap narrows in HSE06, r²SCAN, TASK and LAK. Against the rigid bands', the optical mass changes by no more than 8% in HSE06, r²SCAN, TASK and LAK."}, "run_times": ["PBEsol relaxation of a doped cell in VASP, 6 runs (72 atoms): 149 to 482 s each on 8 vCPUs (AMD EPYC, Intel Xeon).", "r²SCAN relaxation of a doped cell in VASP, 3 runs (72 atoms): 1,583 to 3,129 s each on 32 vCPUs (AMD EPYC).", "r²SCAN relaxation of a doped cell in VASP (32 atoms): 599 s on 16 vCPUs (AMD EPYC).", "r²SCAN bands of the doped cell in VASP (32 atoms): 1,231 s on 16 vCPUs (AMD EPYC).", "r²SCAN stress of the doped cell in VASP (32 atoms): 4,559 s on 16 vCPUs (AMD EPYC).", "r²SCAN stress of the undoped cell in VASP (32 atoms): 796 s on 16 vCPUs (AMD EPYC).", "r²SCAN bands of the undoped cell in VASP (32 atoms): 345 s on 16 vCPUs (AMD EPYC).", "r²SCAN bands of the undoped cell with carriers in a uniform background in VASP (32 atoms): 261 s on 16 vCPUs (AMD EPYC).", "TASK bands of the doped cell in VASP (32 atoms): 697 s on 16 vCPUs (AMD EPYC).", "TASK bands of the undoped cell in VASP (32 atoms): 553 s on 16 vCPUs (AMD EPYC).", "TASK bands of the undoped cell with carriers in a uniform background in VASP (32 atoms): 440 s on 16 vCPUs (AMD EPYC).", "LAK bands of the doped cell in VASP (32 atoms): 709 s on 16 vCPUs (AMD EPYC).", "LAK bands of the undoped cell in VASP (32 atoms): 384 s on 16 vCPUs (AMD EPYC).", "LAK bands of the undoped cell with carriers in a uniform background in VASP (32 atoms): 401 s on 16 vCPUs (AMD EPYC).", "HSE06 bands of the doped cell in VASP (32 atoms): 3,194 s on 32 vCPUs (AMD EPYC).", "HSE06 bands of the undoped cell in VASP (32 atoms): 2,737 s on 32 vCPUs (AMD EPYC).", "HSE06 bands of the undoped cell with carriers in a uniform background in VASP (32 atoms): 2,356 s on 32 vCPUs (AMD EPYC)."]}